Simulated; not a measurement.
{"title": "Further dissociation, on bare cubic TaN(100), distorted: first HfCl₄ dissociates at its bond to Cl; and in this step the fragment gives Cl to the face", "sort": "further dissociation", "process": "Steps of this sort occur in chemical vapour and atomic layer deposition. These molecules and this surface are one of many combinations that were calculated for comparison, and need not be a working process.", "equation": "HfCl₃* → HfCl₂* + Cl*", "notation": "A star marks what is bound to the surface.", "surface": "bare cubic TaN(100), distorted, carrying the product of HfCl₄ → HfCl₃* + Cl*. Its Hf atom is bonded to one N of the face's own", "molecules": ["HfCl₄, hafnium tetrachloride"], "series": [{"series": "on several surfaces: first HfCl₄ dissociates at its bond to Cl; and in this step the fragment gives Cl to the face", "what_changes": "the surface", "here": "bare cubic TaN(100), distorted"}, {"series": "on bare cubic TaN(100), distorted: first MCl₄ dissociates at its bond to Cl; and in this step the fragment gives Cl to the face", "what_changes": "the central atom M", "here": "Hf"}, {"series": "on bare cubic TaN(100), distorted: first HfL₄ dissociates at its bond to L; and in this step the fragment gives L to the face", "what_changes": "the ligand L", "here": "Cl"}, {"series": "on bare cubic TaN(100), distorted: HfCl₄ loses one Cl after another, the first as it arrives from the gas", "what_changes": "the number of ligands already lost", "here": 1}], "method": {"slab": "The slab was cut from the bulk crystal, with 3 atomic layers. The lowest is held at the bulk's places. The best arrangements from annealing with the learned potential PET-MAD-S were at most 0.01 eV lower in DFT. The cell has r²SCAN+rVV10's own lattice constants. Real cubic TaN has vacancies. This perfect, thin slab distorts, which lifts one top N in four and lowers the energy by about 0.17 eV for each top Ta. That pattern is this cell's, not a measured one, and an adsorbate can change it. For this record DFT relaxed all but the 32 held atoms of the slab's 101 (HfTa₄₈N₄₈Cl₄), in a periodic cell of 12.41 by 12.41 Å at 90° (1.54 nm²) that is 20 Å high.", "dft": "Plane-wave PAW DFT in our DFT code, with a cutoff of 510 eV (around which the plane waves fade out), a 3×3 mesh of k-points centred on Γ, Gaussian smearing of 0.2 eV and a dipole correction. Structures were converged on r²SCAN+rVV10's own forces, to 0.03 eV/Å unless a doubt says otherwise, by our optimiser, in which a learned potential only chooses the next point. Each energy is then a single point with a search for lower electronic states, magnetic ones included. The values in rev-vdW-DF2 and RPBE are such single points on r²SCAN+rVV10's structures, and not those methods' own minima or saddles. RPBE has no dispersion term, so can put a state that dispersion binds, as it does a large adsorbed molecule, far too high.", "search": "Paths were searched with the potential PET-MAD (PET-MAD-S 1.6, learned from r²SCAN without spin), with D3(BJ) added. From 9 choices of reacting atoms it relaxed 212 poses with the bonds half made, tried to climb from 30 of them to saddles, and drove the bonds from 20 other starts, and found 27 paths, repeats included. The choices were of these sorts: towards a Ta atom bonded to one Cl and five N; towards a Ta atom bonded to five N. A second learned potential made 149 further searches for saddles. The path that is given began as the second potential's proposal. 10 of the lowest paths were then tried in DFT. The record gives one that runs downhill from the gas if there is one, and otherwise the lowest, preferring those without side reactions. Each saddle has a negative curvature in DFT, and was followed down on both sides. A lower path, or another reaction altogether, may exist.", "zero_point_terms": "They are harmonic, from the vibrations of 12 atoms at and around the reacting bonds, with all the others held. Each is for r²SCAN+rVV10's own states, and needn't suit a method whose value is between others.", "warnings": "The optimiser's points go through the program's interface for dynamics, which can warn of a trajectory's energy whenever the search jumps to an unrelated structure. A real change of electronic state at a given structure shows against its single point, and is then listed as a doubt."}, "known_errors": ["This sort of step hasn't been checked against measurements. Where 17 of our saddles' energies from the gas were set against experiments, mostly for small molecules on silicon and metals, r²SCAN+rVV10 was off by 0.38 eV on average (70% of their mean size), and too low in 16. On the same structures the error was 0.30 eV (55%) in rev-vdW-DF2, 0.28 eV (51%) in RPBE.", "In 97 random steps of this kind, searched with one potential, a second search with twice the tries found a path more than 0.1 eV lower, or one with no barrier, in 16, where barriers averaged 0.9 eV. Three slower ones hadn't ended, and neither search can find a mechanism that wasn't among its routes.", "On our structures, mostly of non-metals, VASP's single points repeated 133 of r²SCAN+rVV10's barriers to 0.008 eV on average (1% of their mean size), and 159 reaction energies to 0.012 eV (1%). A finer k-mesh moved such values by under 0.01 eV on average (under 1%), and by 0.17 eV at most.", "This face's energies depend on the slab's thickness. Molecules and reactions weren't tested so. ", "Energies are electronic ones, extrapolated to no smearing, with no zero-point, thermal or entropy terms and no spin–orbit coupling. They hold for this slab and coverage, and the slab's size wasn't varied for this case."], "doubts": ["Some of these results are doubtful; see the notes after them."], "reacting_bonds": {"site_and_mechanism": "towards a Ta atom bonded to five N", "bonds_to_break": ["Hf97–Cl99"], "pairs_that_the_search_drew_together": ["Cl99–Ta79"]}, "outcome": "One saddle was found on the path.", "values": [{"quantity": "barrier", "definition": "The energy of the saddle less that of the surface before the step.", "eV": {"r²SCAN+rVV10": 0.61, "rev-vdW-DF2": 0.51, "RPBE": 0.56}, "agreement": "The slab's 2 methods with dispersion span 0.10 eV, or 16% of r²SCAN+rVV10's value.", "zero_point_term_to_add_eV": {"r²SCAN+rVV10": 0.0}}, {"quantity": "reverse barrier", "definition": "The energy of the saddle less that of the path's end.", "eV": {"r²SCAN+rVV10": 0.03, "rev-vdW-DF2": 0.04, "RPBE": 0.02}, "agreement": "The slab's 2 methods with dispersion span 0.01 eV.", "zero_point_term_to_add_eV": {"r²SCAN+rVV10": -0.01}}, {"quantity": "reaction energy", "definition": "The energy of the path's end less that of the surface before the step. It's negative where the step releases energy. The product is the minimum in which this path ends, and may not be the lowest.", "eV": {"r²SCAN+rVV10": 0.58, "rev-vdW-DF2": 0.48, "RPBE": 0.54}, "agreement": "The slab's 2 methods with dispersion agree on the sign, and span 0.10 eV, or 17% of r²SCAN+rVV10's value. RPBE, without dispersion, has the same sign as r²SCAN+rVV10.", "zero_point_term_to_add_eV": {"r²SCAN+rVV10": 0.01}}, {"quantity": "reaction energy to the lowest product found", "definition": "The same equation's energy, to the lowest product of a separate search over sites and conformers, which a learned potential proposed and DFT relaxed. No path to that product was calculated. This case's series take this value. Its route or site, before it relaxed: towards a Ta atom bonded to five N. In it Ta67 is bonded to N82, N83, N94, N95, N51 and Cl100; Hf97 is bonded to N86, Cl99 and Cl101; Cl100 is bonded to Ta67.", "eV": {"r²SCAN+rVV10": 0.23, "rev-vdW-DF2": 0.19, "RPBE": 0.22}, "agreement": "The slab's 2 methods with dispersion agree on the sign, and span 0.04 eV, or 17% of r²SCAN+rVV10's value. RPBE, without dispersion, has the same sign as r²SCAN+rVV10."}], "rate_constants": {"about": "log₁₀ of rates in s⁻¹ over one saddle at one site, by harmonic transition-state theory. Each takes its method's energies, and r²SCAN+rVV10's quantum vibrations of the atoms that the zero-point terms cover, with those under 50 cm⁻¹ raised to that. The spread is that of the methods with dispersion. It isn't the whole error, since tunnelling, other paths, anharmonic motion and the other atoms' entropy are left out. None is given where a barrier is too low for the theory, or from a molecule that the method binds by under 3kT. They haven't been checked against measurements, and aren't rates of growth or etching.", "tables": [{"of": "From the surface before the step over the saddle.", "rates": [{"celsius": 100, "log10_per_second": {"r²SCAN+rVV10": 4.3, "rev-vdW-DF2": 5.6, "RPBE": 4.9}, "spread_in_decades": 1.3}, {"celsius": 200, "log10_per_second": {"r²SCAN+rVV10": 6.0, "rev-vdW-DF2": 7.0, "RPBE": 6.5}, "spread_in_decades": 1.0}, {"celsius": 300, "log10_per_second": {"r²SCAN+rVV10": 7.2, "rev-vdW-DF2": 8.0, "RPBE": 7.6}, "spread_in_decades": 0.8}, {"celsius": 400, "log10_per_second": {"r²SCAN+rVV10": 8.0, "rev-vdW-DF2": 8.7, "RPBE": 8.3}, "spread_in_decades": 0.7}]}]}, "notes": ["rev-vdW-DF2's values are less sure, since the program warned of the surface before the step, the saddle and the path's end (density in vacuum).", "In rev-vdW-DF2 the atoms' moments differ much from r²SCAN+rVV10's in the surface before the step, the saddle and the path's end.", "RPBE's values are less sure, since the program warned of the surface before the step, the saddle and the path's end (density in vacuum, unconfirmed state).", "In RPBE the atoms' moments differ much from r²SCAN+rVV10's in the saddle."], "states": {"about": "All of these are r²SCAN+rVV10's, unless a key names another method. An atom's number is its place in the cell, and a bonded neighbour is any atom within about 1.3 times the sum of the covalent radii, which at a saddle can be a mere contact. Energies count from the surface before the step, with any arriving gas far away. An imaginary wavenumber is from DFT's curvature along a direction that the optimiser's model gave, so its size is a lower limit. Atoms' moments are Hirshfeld's. A d band's centre is taken from 10 eV below the Fermi level to 5 eV above. The dipole is the whole cell's, and is positive where its positive end is on top.", "in_order": [{"state": "the surface before the step", "is": "a minimum", "energy_eV": 0.0, "lengths_Å": {"Hf97–Cl99": 2.64, "Cl99–Ta79": 3.93}, "bonded_neighbours_Å": {"Ta79": "N63 2.07, N94 2.12, N90 2.22, N91 2.24, N95 2.28", "Hf97": "N86 2.02, Cl101 2.43, Cl100 2.47, Cl99 2.64", "Cl99": "Ta75 2.54, Hf97 2.64"}, "bader_charges_e": {"Ta79": 1.92, "Hf97": 1.8, "Cl99": -0.7}, "moments_muB": {"cell": 0.18, "Ta79": 0.08, "Hf97": 0.0, "Cl99": 0.0}, "work_function_eV": 3.77, "d_band_centres_from_the_fermi_level_eV": {"Ta79": -0.16, "Hf97": 0.63}, "cell's_moment_by_method_muB": {"r²SCAN+rVV10": 0.2, "rev-vdW-DF2": 0.0, "RPBE": 0.0}, "dipole_e_Å": -0.03}, {"state": "the path's start", "is": "a minimum", "energy_eV": 0.03, "lengths_Å": {"Hf97–Cl99": 2.64, "Cl99–Ta79": 3.92}}, {"state": "the saddle", "is": "a saddle", "energy_eV": 0.61, "lengths_Å": {"Hf97–Cl99": 3.61, "Cl99–Ta79": 2.83}, "imaginary_wavenumber_per_cm": 78, "bonded_neighbours_Å": {"Ta79": "N94 2.17, N63 2.20, N90 2.21, N91 2.23, N95 2.38, Cl99 2.83", "Hf97": "N86 1.99, Cl101 2.42, Cl100 2.45", "Cl99": "Ta75 2.56, Ta79 2.83"}, "bader_charges_e": {"Ta79": 1.86, "Hf97": 1.56, "Cl99": -0.7}, "moments_muB": {"cell": -0.63, "Ta79": 0.0, "Hf97": 0.0, "Cl99": 0.0}, "work_function_eV": 3.82, "dipole_e_Å": -0.12}, {"state": "the path's end", "is": "a minimum", "energy_eV": 0.58, "lengths_Å": {"Hf97–Cl99": 3.94, "Cl99–Ta79": 2.55}, "bonded_neighbours_Å": {"Ta79": "N94 2.17, N90 2.23, N63 2.24, N91 2.26, N95 2.35, Cl99 2.55", "Hf97": "N86 1.99, Cl101 2.41, Cl100 2.45", "Cl99": "Ta79 2.55, Ta75 2.70"}, "bader_charges_e": {"Ta79": 1.89, "Hf97": 1.51, "Cl99": -0.67}, "moments_muB": {"cell": -0.77, "Ta79": 0.0, "Hf97": 0.0, "Cl99": 0.0}, "work_function_eV": 3.83, "dipole_e_Å": -0.13}]}, "structures": {"about": "Positions in Å of the reacting groups and the atoms that hold them, with the vacuum along +z. The slab is periodic in its plane, so two bonded atoms may be printed a cell apart. The minima and saddles are r²SCAN+rVV10's.", "the path's start": "N63 1.74 10.89 8.17; Ta75 -1.37 10.89 10.27; Ta79 1.54 10.79 10.24; N86 -3.05 9.42 10.51; N90 -0.01 9.23 10.51; N91 0.07 12.48 10.36; N94 3.14 9.42 10.61; N95 3.12 12.44 10.39; Hf97 -3.30 9.16 12.49; Cl99 -1.41 10.97 12.81; Cl100 -4.96 10.94 12.89; Cl101 -1.64 7.42 12.88", "the saddle": "N63 1.74 10.89 8.14; Ta75 -1.30 10.86 10.33; Ta79 1.42 10.78 10.32; N86 -3.04 9.40 10.51; N90 -0.01 9.11 10.43; N91 0.04 12.53 10.25; N94 3.10 9.43 10.59; N95 3.11 12.45 10.38; Hf97 -3.29 9.11 12.46; Cl99 -0.19 10.96 12.63; Cl100 -4.81 10.98 12.90; Cl101 -1.62 7.42 12.88", "the path's end": "N63 1.74 10.87 8.12; Ta75 -1.28 10.85 10.37; Ta79 1.44 10.79 10.35; N86 -3.06 9.39 10.46; N90 -0.01 9.10 10.44; N91 0.02 12.54 10.23; N94 3.11 9.42 10.58; N95 3.11 12.44 10.39; Hf97 -3.25 9.17 12.42; Cl99 0.25 10.98 12.60; Cl100 -4.80 11.00 12.89; Cl101 -1.62 7.44 12.88"}, "notes_on_the_results": {"doubts": ["The program warned of the lowest product in rev-vdW-DF2 (density in vacuum).", "The program warned of the lowest product in RPBE (density in vacuum).", "The program warned of the electronic state or energy of the surface before the step (changed order)."]}, "run_times": ["search for the lowest product with the learned potential PET-MAD and D3(BJ), 2 runs (101 atoms): 335 to 445 s each on 16 vCPUs (AMD EPYC, Intel Xeon).", "first guesses at the step's saddles with the learned potential PET-MAD and D3(BJ), 2 runs (101 atoms): 324 to 452 s each on 16 vCPUs (AMD EPYC).", "relaxations with a learned potential, and not DFT, 2 runs (101 atoms): 24 to 54 s each on one shared H100.", "checks of the proposed structures with the learned potential PET-MAD and D3(BJ), 3 runs (101 atoms): 21 to 136 s each on 8 vCPUs (AMD EPYC, Intel Xeon).", "r²SCAN+rVV10 relaxation in our DFT code, with the learned potential PET-MAD choosing the steps (96 atoms): 657 s on 16 vCPUs (AMD EPYC).", "r²SCAN+rVV10 single point in our DFT code, with a search for lower electronic states (96 atoms): 8,060 s on 16 vCPUs (AMD EPYC).", "r²SCAN+rVV10 relaxation of a molecule in our DFT code, with the learned potential PET-MAD choosing the steps (5 atoms): 16 s on 8 vCPUs (AMD EPYC).", "r²SCAN+rVV10 single point of a molecule in our DFT code, with a search for lower electronic states (5 atoms): 28 s on 8 vCPUs (AMD EPYC).", "r²SCAN+rVV10 relaxation in our DFT code, with the learned potential PET-MAD choosing the steps, 8 runs (101 atoms): 2,691 to 11,630 s each on 32 vCPUs (AMD EPYC, Intel Xeon).", "r²SCAN+rVV10 single point in our DFT code, with a search for lower electronic states, 11 runs (101 atoms): 2,509 to 9,400 s each on 32 vCPUs (AMD EPYC, AMD EPYC 9755, Intel Xeon).", "search for the step's paths with the learned potential PET-MAD and D3(BJ) (101 atoms): 2,139 s on 16 vCPUs (AMD EPYC).", "searches for saddles and their ends with a learned potential, and not DFT, 3 runs (101 atoms): 20 to 180 s each on one shared H100.", "turning groups about their bonds, with no energies: 2 s on 4 vCPUs (AMD EPYC).", "r²SCAN+rVV10 search for saddles and their ends in our DFT code, with the learned potential PET-MAD choosing the steps (101 atoms): 53,894 s on 32 vCPUs (Intel Xeon).", "rev-vdW-DF2 single point in our DFT code, with a search for lower electronic states, 2 runs (101 atoms): 479 to 536 s each on 32 vCPUs (Intel Xeon).", "RPBE single point in our DFT code, with a search for lower electronic states, 2 runs (101 atoms): 1,248 to 1,263 s each on 32 vCPUs (AMD EPYC).", "rev-vdW-DF2 single points on 2 structures in our DFT code, with a search for lower electronic states (101 atoms): 748 s on 32 vCPUs (AMD EPYC).", "RPBE single points on 2 structures in our DFT code, with a search for lower electronic states (101 atoms): 3,254 s on 32 vCPUs (Intel Xeon).", "r²SCAN+rVV10 force constants by finite differences in our DFT code, 3 runs (101 atoms): 5,038 to 6,380 s each on 32 vCPUs (AMD EPYC)."]}